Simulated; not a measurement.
{"formula": "NiPd5P", "space_group": "P4/mmm", "property": "relaxed structure and formation energy", "method": {"name": "r²SCAN", "program": "dft", "known_error": "On magnetic metals in our tests, it missed measured formation enthalpies by 0.08 eV per atom and volumes by 2% on average. Its competing phases and elements may have used any of our builds. Put on one zero, their energies agreed within 0.13 meV per atom in nine of ten, but about one magnetic run in fifty ended in another state."}, "notes": ["A learned potential took the relaxation's first steps, and DFT finished it. No distortion of lower symmetry was looked for, except any that an order of spins or orbitals brings, so the crystal may be unstable against one.", "The hull is built from a list of measured and predicted phases of these elements, in the same method. Most of those were relaxed by a learned potential and then loosely by DFT, which in a few left the potential's cell as it was.", "In our tests the cohesive energies of 22 transition metals missed by 0.4 eV per atom on average, and a compound carries its elements' errors in proportion.", "The states at the Fermi level are averaged over about 0.1 eV.", "A label such as Pd1 counts that element's sites, in the structure's order.", "Our list of phases has no other structure of this formula, so none was compared.", "r²SCAN can give a metal moments that are too large, or that the real one lacks, and can choose the wrong order."], "caution": "Some of these results are doubtful; see the notes after them.", "structure": {"cell": {"a": 3.889, "c": 6.742}, "sites": [["Ni", "1a", 0, 0, 0], ["Pd", "1c", 0.5, 0.5, 0], ["Pd", "4i", 0, 0.5, 0.2902], ["P", "1d", 0.5, 0.5, 0.5]], "relaxed_in": "r²SCAN", "before_relaxation": {"source": "a calculated one from the Open Quantum Materials Database", "space_group": "P4/mmm", "cell": {"a": 3.91, "c": 6.798}, "sites": [["Ni", "1a", 0, 0, 0], ["Pd", "1c", 0.5, 0.5, 0], ["Pd", "4i", 0, 0.5, 0.2902], ["P", "1d", 0.5, 0.5, 0.5]]}}, "values": {"formation_energy_eV_per_atom": -0.276, "energy_above_hull_meV_per_atom": 44, "cohesive_energy_eV_per_atom": 4.35, "band_gap_eV": 0.0, "states_at_fermi_level_per_eV_per_atom": 0.37, "unenhanced_sommerfeld_coefficient_mJ_per_K2_per_mol_of_atoms": 0.87, "density_g_per_cm3": 10.12, "volume_Å3_per_atom": 14.57, "magnetic_order": "antiferromagnetic", "kind_of_order_is_decided_in_this_method": true, "net_moment_μB_per_formula_unit": 0.0, "dimensions_of_bonding": 3, "is_polar": false, "nearest_neighbours_Å": {"Pd–P": 2.4, "Ni–Pd": 2.75}, "neighbours": {"Ni": "12 Pd (4 at 2.75 and 8 at 2.76 Å) [cuboctahedron]", "Pd1": "4 Ni at 2.75 Å and 8 Pd at 2.76 Å [cuboctahedron]", "Pd2": "2 P at 2.40 Å (108° apart), 7 Pd (4 at 2.75, 2 at 2.76 and 1 at 2.83 Å) and 2 Ni at 2.76 Å", "P": "8 Pd at 2.40 Å [PPd₈ cube]"}, "shortest_distances_of_other_pairs_Å": {"Ni–Ni": 3.89}, "lowest_mixture_of_other_formulas": [{"formula": "Pd6P", "space_group": "P2_1/c", "share_of_atoms": 0.8, "formation_energy_eV_per_atom": -0.331, "structure_is_from": "the Materials Project"}, {"formula": "Ni2PdP", "space_group": "Cmcm", "share_of_atoms": 0.114, "formation_energy_eV_per_atom": -0.487, "structure_is_from": "the Materials Project"}, {"formula": "Ni", "share_of_atoms": 0.086}], "energy_above_that_mixture_meV_per_atom": 44}, "notes_on_the_results": {"notes": ["The formation energy is relative to ferromagnetic fcc Ni, fcc Pd (ferromagnetic in r²SCAN, unlike the real metal; the moments lower that metal by about 10 meV per Pd atom) and black P (measured enthalpies usually start from red P or else from white P, which lies higher).", "In its magnetic order, a distortion strains the crystal by up to 0.8% and shifts atoms by up to 0.01 Å, which is averaged out in the structure that is given."]}, "run_times": {"relaxation_and_ground_state": ["The learned potential PET-OMat, first guess at the structure, which DFT may not use (7 atoms): 9 s on 4 vCPUs (AMD EPYC).", "r²SCAN single point, 4 runs: from 8 s (7 atoms, 300 k-points, light settings) to 37 s (14 atoms, 150 k-points, spin-polarised, light settings) on 4 vCPUs (AMD EPYC), summing to 84 s.", "r²SCAN single point, 3 runs (14 atoms, spin-polarised): from 20 s (192 k-points, light settings) to 32 s (480 k-points) on 16 vCPUs (AMD EPYC), summing to 78 s.", "r²SCAN relaxation, 4 runs (spin-polarised): from 44 s (7 atoms, 384 k-points, 4 steps) to 6.4 min (14 atoms, 180 k-points, 7 steps) on 16 vCPUs (AMD EPYC), summing to 11 min.", "r²SCAN single point, 8 runs (spin-polarised): from 22 s (14 atoms, 150 k-points, light settings) to 5.6 min (7 atoms, 810 k-points) on 4 vCPUs (AMD EPYC), summing to 9.5 min.", "r²SCAN single point, 2 runs (14 atoms, 480 k-points, spin-polarised): 3.4 to 3.6 min each on 16 vCPUs (AMD EPYC).", "r²SCAN relaxation (14 atoms, 180 k-points, spin-polarised, 5 steps): 20 s on 16 vCPUs (AMD EPYC).", "r²SCAN single point with band energies (14 atoms, 480 k-points, bands at 205 k-points, spin-polarised): 2.1 min on 16 vCPUs (AMD EPYC).", "Together these used 6.5 vCPU-hours."]}}